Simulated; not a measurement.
{"material": "amorphous Mg₀.₆Ti₀.₄O₁.₄ on GaAs", "family": "amorphous insulators on silicon, germanium and other cubic channels", "design": {"channel": "GaAs", "host": "Mg", "guest": "Ti", "share": 0.4, "nitrogen": 0}, "what": "one cell of amorphous Mg₀.₆Ti₀.₄O₁.₄", "formula": "Mg30Ti20O70", "method": "Quenched from the melt with the learned potential PET-MAD, which also gave the vibrations, and relaxed with its cell in r²SCAN (our DFT code). The gap with vibrations is from one snapshot, so its difference from the gap at rest is noisy. A gap is at Γ. It passes over one filled level for every 20 anions, and up to as many empty ones that are spread over fewer than ten atoms. The optical permittivity is from r²SCAN in VASP.", "check_against_measurements": {"summary": "This method failed its check, against internal photoemission from one group on 12 channels and photoemission from seven groups on silicon. Between channels, a change in the insulator's conduction edge over the channel's valence edge was 0.68 eV off (root mean square), where 0.5 was allowed and predicting no change gives 0.70. A change of insulator was 0.69 eV off for electrons, against 0.64, and 0.87 for holes, against 0.92. Without silica, both were about twice as far off as predicting no change. Against internal photoemission, the conduction edges of insulators other than silica lay 0.5 eV too low on silicon, on average, and 0.5 eV too high on germanium. Barriers for holes were 0.7 eV too high on average, and Al₂O₃'s and HfO₂'s on silicon 0.9 to 2.3 eV too high. Nine of the alloy channels weren't compared, SiGe among them. The channel's gap, which the barrier for electrons subtracts, is unchecked, as are the density, the permittivity and the bonds.", "properties": {}}, "caveats": ["By our own rule, a cell is partly crystallised if its cations' strongest Bragg peak is over half a perfect crystal's. Glassy ones have 0.15 to 0.4 of it, and some lie between.", "The hybrid's gaps of these glasses can miss those of real films by about 2 eV either way. Silica's is 9.9 eV against a measured 8.9 (Afanas'ev and Stesmans, 2000)."], "quench_ps": 13.8, "partly_crystallised": false, "density_g_cm3": 3.337, "optical_permittivity_zz": 3.737, "gap_ev": {"r2scan": 3.676, "hse06": 4.923, "dielectric_dependent_pbe0": 5.871, "dielectric_dependent_pbe0_with_vibrations": 5.652}, "cations": {"Mg": {"anions_around": 5.0, "median_bond_angstrom": 2.049}, "Ti": {"anions_around": 5.3, "median_bond_angstrom": 1.911}}, "largest_force_left_ev_angstrom": 0.056, "structure_from_learned_potential": {"lattice_angstrom": [[11.148, 0.0, 0.0], [0.0, 11.148, 0.0], [0.0, 0.0, 11.148]], "sites_fractional": [["O", 0.7441, 0.7188, 0.2332], ["O", 0.5644, 0.0457, 0.9716], ["O", 0.0354, 0.2321, 0.9796], ["O", 0.991, 0.5819, 0.8444], ["O", 0.969, 0.2267, 0.2156], ["O", 0.7748, 0.1417, 0.9154], ["O", 0.2976, 0.1223, 0.9363], ["Ti", 0.8187, 0.6491, 0.3563], ["Ti", 0.4635, 0.8262, 0.6221], ["Ti", 0.5328, 0.4829, 0.9015], ["O", 0.8325, 0.3658, 0.0242], ["O", 0.6915, 0.7955, 0.9986], ["O", 0.1815, 0.0309, 0.5948], ["O", 0.9029, 0.1357, 0.6575], ["Mg", 0.0119, 0.0283, 0.5607], ["O", 0.6155, 0.0969, 0.6745], ["Mg", 0.4082, 0.9886, 0.9222], ["Mg", 0.1881, 0.8209, 0.065], ["Ti", 0.9101, 0.5556, 0.6963], ["Ti", 0.9776, 0.8917, 0.8067], ["O", 0.7995, 0.2658, 0.4577], ["Ti", 0.1416, 0.7117, 0.2992], ["Ti", 0.4947, 0.4119, 0.2068], ["Mg", 0.2273, 0.9118, 0.7092], ["Ti", 0.7222, 0.4086, 0.4208], ["Ti", 0.3254, 0.4165, 0.7364], ["Mg", 0.7151, 0.9552, 0.9458], ["O", 0.8674, 0.6104, 0.0722], ["O", 0.61, 0.5077, 0.1242], ["Mg", 0.9948, 0.7617, 0.512], ["Mg", 0.7729, 0.835, 0.6185], ["Mg", 0.573, 0.1605, 0.2674], ["O", 0.4812, 0.6839, 0.5301], ["O", 0.11, 0.7932, 0.7619], ["Ti", 0.7816, 0.4887, 0.1164], ["Ti", 0.0872, 0.3292, 0.1404], ["Mg", 0.2903, 0.555, 0.0274], ["O", 0.4962, 0.2485, 0.119], ["O", 0.2317, 0.6365, 0.1833], ["O", 0.1181, 0.3832, 0.2972], ["Ti", 0.7664, 0.1117, 0.7472], ["O", 0.6637, 0.0501, 0.378], ["Mg", 0.0306, 0.6315, 0.0199], ["O", 0.1663, 0.4406, 0.767], ["O", 0.7185, 0.1681, 0.1506], ["Mg", 0.5534, 0.2811, 0.6827], ["O", 0.281, 0.8421, 0.2953], ["O", 0.2971, 0.8032, 0.5781], ["O", 0.3054, 0.6153, 0.7317], ["Ti", 0.4056, 0.8925, 0.2081], ["Mg", 0.3108, 0.1709, 0.2569], ["O", 0.1938, 0.677, 0.9422], ["Mg", 0.2451, 0.9243, 0.458], ["Mg", 0.3097, 0.1498, 0.5713], ["O", 0.734, 0.2807, 0.7055], ["O", 0.6146, 0.8894, 0.5577], ["O", 0.7847, 0.6636, 0.6916], ["O", 0.3602, 0.4202, 0.9062], ["Mg", 0.0404, 0.3925, 0.8824], ["O", 0.4334, 0.0477, 0.2493], ["O", 0.4808, 0.209, 0.5074], ["Mg", 0.3133, 0.6268, 0.5473], ["Mg", 0.3497, 0.2808, 0.0114], ["O", 0.0371, 0.3086, 0.5177], ["O", 0.862, 0.467, 0.5468], ["O", 0.7853, 0.9432, 0.781], ["O", 0.0801, 0.0121, 0.8525], ["Mg", 0.8758, 0.1981, 0.0589], ["Mg", 0.8529, 0.793, 0.1021], ["O", 0.9868, 0.6334, 0.3692], ["O", 0.6011, 0.4126, 0.5427], ["O", 0.6917, 0.5305, 0.8892], ["O", 0.6878, 0.5868, 0.4393], ["O", 0.207, 0.1519, 0.3941], ["Ti", 0.6191, 0.1891, 0.0178], ["O", 0.2159, 0.2302, 0.1221], ["O", 0.6077, 0.3317, 0.3233], ["Mg", 0.0569, 0.4926, 0.4592], ["O", 0.5073, 0.4738, 0.7417], ["Ti", 0.8813, 0.3026, 0.6029], ["O", 0.5549, 0.7338, 0.7421], ["O", 0.4662, 0.6245, 0.9737], ["Ti", 0.0636, 0.2228, 0.3778], ["O", 0.356, 0.4352, 0.1319], ["O", 0.365, 0.262, 0.708], ["O", 0.1261, 0.9929, 0.1049], ["Ti", 0.1435, 0.1, 0.9848], ["O", 0.3758, 0.3175, 0.3213], ["Mg", 0.602, 0.5863, 0.6235], ["O", 0.088, 0.8542, 0.3973], ["O", 0.9148, 0.3905, 0.7552], ["Mg", 0.8243, 0.1177, 0.3006], ["O", 0.3617, 0.8714, 0.0501], ["Mg", 0.7216, 0.8836, 0.3173], ["O", 0.4162, 0.9888, 0.5304], ["O", 0.3468, 0.4421, 0.5528], ["O", 0.2032, 0.5964, 0.4139], ["O", 0.8125, 0.4723, 0.282], ["O", 0.5324, 0.7936, 0.2468], ["O", 0.043, 0.6117, 0.6167], ["O", 0.5904, 0.3139, 0.9089], ["Mg", 0.5881, 0.6975, 0.0985], ["Mg", 0.0184, 0.9416, 0.2522], ["Mg", 0.7008, 0.7036, 0.8492], ["Mg", 0.2747, 0.4884, 0.2899], ["O", 0.8197, 0.7903, 0.4464], ["Mg", 0.4044, 0.7243, 0.8449], ["O", 0.8465, 0.9521, 0.2079], ["O", 0.9454, 0.8817, 0.6324], ["Ti", 0.4571, 0.3696, 0.4561], ["O", 0.4576, 0.5187, 0.334], ["O", 0.9336, 0.8191, 0.9393], ["Ti", 0.148, 0.6329, 0.7816], ["Ti", 0.568, 0.0482, 0.5205], ["Mg", 0.7638, 0.3684, 0.8587], ["O", 0.0986, 0.4601, 0.0426], ["O", 0.3852, 0.889, 0.7808], ["Mg", 0.5417, 0.6656, 0.3704], ["O", 0.0431, 0.769, 0.1636], ["O", 0.9735, 0.0837, 0.396]]}, "structure_after_r2scan": {"lattice_angstrom": [[11.4, 0.018, 0.222], [0.018, 11.136, -0.404], [0.222, -0.404, 11.018]], "sites_fractional": [["O", 0.7258, 0.7256, 0.2704], ["O", 0.5763, 0.0375, 0.9553], ["O", 0.0418, 0.2247, 0.9807], ["O", 0.9978, 0.5808, 0.8626], ["O", 0.9685, 0.2237, 0.2153], ["O", 0.7751, 0.1648, 0.8937], ["O", 0.3107, 0.1147, 0.9356], ["Ti", 0.8152, 0.6511, 0.3744], ["Ti", 0.4464, 0.8381, 0.5995], ["Ti", 0.5341, 0.4743, 0.8966], ["O", 0.8332, 0.3705, 0.0259], ["O", 0.6869, 0.7899, 0.0027], ["O", 0.1827, 0.0358, 0.5962], ["O", 0.8886, 0.137, 0.6388], ["Mg", 0.0168, 0.0322, 0.5632], ["O", 0.6023, 0.1089, 0.6512], ["Mg", 0.4191, 0.9812, 0.921], ["Mg", 0.1972, 0.8186, 0.084], ["Ti", 0.9198, 0.557, 0.7101], ["Ti", 0.9972, 0.8938, 0.8184], ["O", 0.8035, 0.2713, 0.4405], ["Ti", 0.13, 0.7068, 0.3089], ["Ti", 0.5038, 0.4122, 0.2028], ["Mg", 0.2244, 0.9221, 0.7161], ["Ti", 0.7192, 0.4039, 0.4149], ["Ti", 0.3254, 0.417, 0.7353], ["Mg", 0.7259, 0.9405, 0.9302], ["O", 0.8648, 0.6242, 0.0837], ["O", 0.6141, 0.5146, 0.1237], ["Mg", 0.9892, 0.7609, 0.5389], ["Mg", 0.7237, 0.813, 0.6352], ["Mg", 0.5808, 0.1539, 0.2562], ["O", 0.4689, 0.6832, 0.5264], ["O", 0.1221, 0.7882, 0.785], ["Ti", 0.7815, 0.4986, 0.1208], ["Ti", 0.0853, 0.3228, 0.1433], ["Mg", 0.3059, 0.5603, 0.0293], ["O", 0.5023, 0.2416, 0.1148], ["O", 0.2259, 0.6274, 0.1884], ["O", 0.1183, 0.3818, 0.3026], ["Ti", 0.7538, 0.1114, 0.7279], ["O", 0.6672, 0.0599, 0.3738], ["Mg", 0.0368, 0.6201, 0.049], ["O", 0.1691, 0.4403, 0.7748], ["O", 0.7244, 0.1547, 0.1335], ["Mg", 0.552, 0.2864, 0.6708], ["O", 0.2612, 0.8565, 0.2775], ["O", 0.287, 0.807, 0.5729], ["O", 0.3081, 0.6153, 0.7349], ["Ti", 0.4018, 0.8891, 0.2048], ["Mg", 0.3169, 0.1697, 0.2511], ["O", 0.1924, 0.668, 0.9605], ["Mg", 0.2375, 0.9228, 0.4557], ["Mg", 0.3043, 0.1518, 0.5581], ["O", 0.7269, 0.2891, 0.6931], ["O", 0.6028, 0.8846, 0.521], ["O", 0.8253, 0.6868, 0.7212], ["O", 0.3601, 0.4174, 0.9033], ["Mg", 0.0396, 0.387, 0.8856], ["O", 0.4404, 0.0451, 0.2448], ["O", 0.4708, 0.2029, 0.4787], ["Mg", 0.3038, 0.6265, 0.5498], ["Mg", 0.3603, 0.2797, 0.0078], ["O", 0.0321, 0.3128, 0.5193], ["O", 0.8558, 0.4714, 0.5618], ["O", 0.7428, 0.9536, 0.753], ["O", 0.1058, 0.0125, 0.8474], ["Mg", 0.8775, 0.2005, 0.0491], ["Mg", 0.8377, 0.8067, 0.1074], ["O", 0.9826, 0.6295, 0.3753], ["O", 0.5926, 0.4053, 0.5339], ["O", 0.6901, 0.5197, 0.8808], ["O", 0.6882, 0.5887, 0.46], ["O", 0.2116, 0.1585, 0.3925], ["Ti", 0.6258, 0.1824, 0.0059], ["O", 0.2213, 0.2319, 0.1205], ["O", 0.6122, 0.329, 0.3096], ["Mg", 0.0575, 0.4925, 0.4603], ["O", 0.5033, 0.4712, 0.7375], ["Ti", 0.8719, 0.3095, 0.6044], ["O", 0.5853, 0.726, 0.7274], ["O", 0.4694, 0.6251, 0.9641], ["Ti", 0.0678, 0.2233, 0.3786], ["O", 0.3734, 0.4411, 0.125], ["O", 0.3671, 0.2635, 0.6941], ["O", 0.1318, 0.9917, 0.1029], ["Ti", 0.1573, 0.0985, 0.9901], ["O", 0.3729, 0.3256, 0.3093], ["Mg", 0.5784, 0.5771, 0.6121], ["O", 0.0817, 0.8482, 0.4153], ["O", 0.9179, 0.3848, 0.7601], ["Mg", 0.8323, 0.1202, 0.3018], ["O", 0.3677, 0.8662, 0.0435], ["Mg", 0.7373, 0.8914, 0.3619], ["O", 0.4062, 0.9845, 0.5164], ["O", 0.3429, 0.4437, 0.5504], ["O", 0.1989, 0.5973, 0.4165], ["O", 0.8082, 0.479, 0.2839], ["O", 0.5024, 0.7731, 0.2402], ["O", 0.0489, 0.6068, 0.6253], ["O", 0.5836, 0.3098, 0.9058], ["Mg", 0.5772, 0.6947, 0.0923], ["Mg", 0.0202, 0.9375, 0.2626], ["Mg", 0.7033, 0.6876, 0.8516], ["Mg", 0.276, 0.4864, 0.2862], ["O", 0.8258, 0.7897, 0.4798], ["Mg", 0.4295, 0.7173, 0.8242], ["O", 0.8509, 0.9434, 0.2358], ["O", 0.9667, 0.899, 0.6603], ["Ti", 0.4513, 0.3683, 0.4474], ["O", 0.4692, 0.5167, 0.3393], ["O", 0.895, 0.8927, 0.9493], ["Ti", 0.153, 0.626, 0.8021], ["Ti", 0.557, 0.0524, 0.5022], ["Mg", 0.7651, 0.3573, 0.859], ["O", 0.0873, 0.4514, 0.0537], ["O", 0.3944, 0.8825, 0.7674], ["Mg", 0.5561, 0.6704, 0.3671], ["O", 0.0459, 0.7683, 0.1716], ["O", 0.9846, 0.0824, 0.3941]]}, "run_times": ["r²SCAN and HSE06 on the channel's crystal in our DFT code (8 atoms): 46 s on 16 vCPUs (Intel Xeon).", "melt, quench and vibrations of the glass with PET-MAD, 6 runs (120 atoms): 4,976 to 8,808 s each on 4 vCPUs (AMD EPYC).", "r²SCAN relaxation of the glass in our DFT code, 6 runs (120 atoms): 245 to 860 s each on 16 vCPUs (AMD EPYC, Intel Xeon).", "levels of the glass in our DFT code, once with HSE06 and twice with dielectric-dependent PBE0, 6 runs (120 atoms): 356 to 1,437 s each on 16 vCPUs (AMD EPYC, Intel Xeon).", "melt and quench of the insulator on the channel with PET-MAD, 10 runs (244 atoms): 561 to 2,334 s each on 16 vCPUs (AMD EPYC, Intel Xeon).", "r²SCAN relaxation of the stack in our DFT code, 10 runs (244 atoms): 209 to 630 s each on 16 vCPUs (AMD EPYC, Intel Xeon)."]}